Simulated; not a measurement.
{"formula": "Sr2TeSe5", "space_group": "P2_12_12", "property": "electric field gradients and quadrupole couplings", "method": {"name": "r²SCAN+rVV10", "program": "dft", "known_error": "In our tests on 74 crystals, 83 quadrupole couplings of various elements lay typically 10% from the measured ones, and within 25% four times in five, though small ones can be far off."}, "notes": ["The gradients are for atoms at rest. Vzz is the tensor's principal value of largest size. A coupling is the size of eQVzz/h, for the isotope's tabulated quadrupole moment Q (Stone, IAEA, INDC(NDS)-0833, 2021). A site's number counts its element's sites in the structure's order.", "Spin–orbit coupling is left out, which can move the gradients at and beside Te. In our tests it moved some heavy elements' by next to nothing, and Bi's in Bi₂Se₃ by over half."], "caution": "Some of these results are doubtful; see the notes after them.", "structure": {"cell": {"a": 12.695, "b": 16.472, "c": 4.144}, "sites": [["Sr", "4c", 0.1293, 0.1796, 0.4956], ["Sr", "4c", 0.2443, 0.9302, 0.4941], ["Te", "4c", 0.0538, 0.6232, 0.9918], ["Se", "2a", 0, 0, 0.3474], ["Se", "2b", 0, 0.5, 0.5427], ["Se", "4c", 0.0513, 0.8872, 0.0075], ["Se", "4c", 0.1022, 0.7292, 0.5403], ["Se", "4c", 0.1534, 0.3169, 0.9985], ["Se", "4c", 0.2446, 0.0698, 0.991]], "relaxed_in": "r²SCAN+rVV10", "starting_structure": "a guess, made by putting other elements into another crystal's structure, and relaxing or resizing it with learned potentials"}, "values": {"sites": {"Sr1": {"Vzz_1e21_V_per_m2": 3.8, "asymmetry": 0.16, "Vzz_axis": "at 67° to its shortest bond (to Se)", "isotope": "87Sr", "quadrupole_coupling_size_MHz": 28.1, "highest_NQR_line_MHz": 4.67}, "Sr2": {"Vzz_1e21_V_per_m2": 5.2, "asymmetry": 0.28, "Vzz_axis": "at 79° to its shortest bond (to Se)", "isotope": "87Sr", "quadrupole_coupling_size_MHz": 38.4, "highest_NQR_line_MHz": 6.36}, "Te": {"Vzz_1e21_V_per_m2": 11.5, "asymmetry": 0.37}, "Se1": {"Vzz_1e21_V_per_m2": -55.9, "asymmetry": 0.36}, "Se2": {"Vzz_1e21_V_per_m2": -37.1, "asymmetry": 0.29}, "Se3": {"Vzz_1e21_V_per_m2": 54.5, "asymmetry": 0.2}, "Se4": {"Vzz_1e21_V_per_m2": -42.2, "asymmetry": 0.81}, "Se5": {"Vzz_1e21_V_per_m2": 23.3, "asymmetry": 0.08}, "Se6": {"Vzz_1e21_V_per_m2": 27.7, "asymmetry": 0.08}}}, "ground_state": {"method": "r²SCAN+rVV10", "program": "dft", "energy_above_hull_meV_per_atom": 0, "magnetic_order": "none"}, "notes_on_the_results": {"notes": ["Where the asymmetry is near 1, Vzz's sign and axis say little.", "The remaining notes are on the crystal's structure and ground state.", "The ground state's band edges weren't searched for again with spin–orbit coupling, so its gap with that may be too wide.", "In r²SCAN+rVV10, a gap as narrow as this crystal's is often half the real one, or less."]}, "run_times": {"this_property": ["r²SCAN+rVV10 single point with electric field gradients (32 atoms, 60 k-points): 46 s on 16 vCPUs (AMD EPYC)."]}}